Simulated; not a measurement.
{"formula": "Sr11In3Ga4", "space_group": "Fm-3m", "property": "a calculation that gave no result", "of": {"calculation": "the Raman spectrum"}, "method": {"name": "the Raman spectrum, for the crystal as relaxed in r²SCAN", "program": "dft"}, "caution": "The crystal's structure or ground state is in some doubt; see the notes after the results.", "structure": {"cell": {"a": 17.367}, "sites": [["Sr", "4a", 0, 0, 0], ["Sr", "4b", 0.5, 0.5, 0.5], ["Sr", "32f", 0.3667, 0.3667, 0.3667], ["Sr", "48h", 0, 0.1693, 0.1693], ["In", "24e", 0.2809, 0, 0], ["Ga", "32f", 0.1947, 0.1947, 0.1947]], "relaxed_in": "r²SCAN", "starting_structure": "a calculated one from the Materials Project"}, "ground_state": {"method": "r²SCAN", "program": "dft", "energy_above_hull_meV_per_atom": 5, "magnetic_order": "antiferromagnetic"}, "notes_on_the_results": {"notes": ["It was stopped before it finished.", "The remaining notes are on the crystal's structure and ground state.", "DFT often gives a metal weak moments that the real one lacks, so this one's may not be real."]}, "run_times": {"this_calculation": ["r²SCAN finite-difference Γ-point phonons with their ground state, unfinished (72 atoms, 36 k-points, spin-polarised): 15 h on 32 vCPUs (Intel Xeon)."]}}